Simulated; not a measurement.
{"formula": "KTbO2", "space_group": "R-3m", "property": "relaxed structure and formation energy", "method": {"name": "r²SCAN", "program": "our DFT code", "known_error": "On compounds of trivalent lanthanides with 4f in the core in our tests, it missed measured volumes by 1.5% and five formation enthalpies by 0.1 eV per atom on average. Its competing phases and elements may have used any of our builds. Put on one zero, their energies agreed within 0.13 meV per atom in nine of ten, but about one magnetic run in fifty ended in another state."}, "notes": ["A learned potential took the relaxation's first steps, and DFT finished it. No distortion of lower symmetry was looked for, except any that an order of spins or orbitals brings, so the crystal may be unstable against one.", "The hull is built from a list of measured and predicted phases of these elements, in the same method. Most of those were relaxed by a learned potential and then loosely by DFT, which in a few left the potential's cell as it was.", "The formation energy is relative to bcc K, hcp Tb (taken without spin, though weak 5d moments would lower that metal by about 20 meV per atom in r²SCAN with 4f frozen) and O₂ molecules.", "Tb is calculated as trivalent, with its 4f electrons held in the core, so their moment and levels are left out. Its PAW file is pslibrary's, regenerated with an added f projector that was set by agreement with VASP.", "Holding 4f in the core leaves false steps in formation energy from one lanthanide to the next. In our tests against measurement, and relative to La₂O₃, the sesquioxides in plain r²SCAN are bound too weakly by 0.4 eV for each Pr, 0.25 for Nd and 0.1 for Sm, and too strongly by up to 0.1 for Tb to Er and 0.2 for Tm. Gd's and Lu's, with 4f in the valence, are 0.15 and 0.2 too weak on that scale. The steps are smaller in alloys. The energy above the hull mostly cancels these steps. A frozen 4f shell overstates the lanthanides' contraction. In our r²SCAN tests against measured cells, insulators' volumes were typically 2% too large with Pr or Nd and 1 to 2% too small with Dy to Tm, against 0.5% too large with Y, La or Lu. Tb's filled 4f level can really lie above the anions' bands, and narrow the gap greatly. Tb₂O₃'s measured optical gap is 3.8 eV (quoted by Gillen et al., arXiv:1208.0503), while in our test HSE06 gave 5.1 with Tb's 4f shell frozen.", "The gap in r²SCAN is usually too narrow, unless a real 4f level lies inside it."], "caution": "Some of these results are doubtful; see the notes after them.", "structure": {"cell": {"a": 3.477, "c": 18.604}, "sites": [["K", "3a", 0, 0, 0], ["Tb", "3b", 0, 0, 0.5], ["O", "6c", 0, 0, 0.2291]], "relaxed_in": "r²SCAN", "before_relaxation": {"source": "a calculated one, made by putting other elements into a structure from the Materials Project or the Crystallography Open Database and relaxing it with the learned potential PET-OMat", "space_group": "R-3m", "cell": {"a": 3.504, "c": 18.801}, "sites": [["K", "3a", 0, 0, 0], ["Tb", "3b", 0, 0, 0.5], ["O", "6c", 0, 0, 0.2286]]}}, "values": {"formation_energy_eV_per_atom": -3.009, "energy_above_hull_meV_per_atom": 0, "band_gap_eV": 4.43, "gap_is_direct": false, "least_direct_gap_eV": 4.64, "density_g_per_cm3": 5.88, "volume_Å3_per_atom": 16.23, "magnetic_order_without_4f_moments": "none", "dimensions_of_bonding": 3, "is_polar": false, "nearest_neighbours_Å": {"Tb–O": 2.32, "K–O": 2.79}, "neighbours": {"K": "6 O at 2.79 Å [KO₆ octahedron, angles 77 to 103°]", "Tb": "6 O at 2.32 Å [TbO₆ octahedron, angles 83 to 97°]", "O": "3 Tb at 2.32 Å and 3 K at 2.79 Å"}, "shortest_distances_of_other_pairs_Å": {"K–K": 3.48, "Tb–Tb": 3.48, "K–Tb": 3.69}, "lowest_mixture_of_other_formulas": [{"formula": "Tb2O3", "space_group": "Ia-3", "share_of_atoms": 0.625, "formation_energy_eV_per_atom": -3.871, "structure_is_from": "the Materials Project"}, {"formula": "K2O", "space_group": "Fm-3m", "share_of_atoms": 0.375, "formation_energy_eV_per_atom": -1.167, "structure_is_from": "the Materials Project"}], "energy_above_that_mixture_meV_per_atom": -152}, "measured": ["Measured: density 5.84 g/cm³ (α-NaFeO2 type, X-ray density).", "Measured: density 5.79 g/cm³ (α-NaFeO2 type, powder, directly measured, not X-ray density)."], "notes_on_the_results": {"notes": ["Through its 6 O, Tb shares edges with 6 Tb. That count leaves out K.", "Another structure of this formula, one built by analogy with a form of KNdO₂, in space group P6_3/mmc, lies 4 meV per atom above the crystal, which counts as a tie, and has nearly the same volume.", "The relaxed crystal is itself among the listed phases, one built by analogy with a form of KYO₂.", "No moments survive from a start with parallel spins.", "The band gap is indirect, from Γ to the zone-boundary point k = (0, 0.5, 1). The least direct gap lies at the zone-boundary point k = (0, 0.5, 1). Here k is in the reciprocal axes of the conventional cell."]}, "run_times": {"relaxation_and_ground_state": ["The learned potential PET-OMat, first guess at the structure, which DFT may not use (4 atoms): 12 s on 4 vCPUs (AMD EPYC).", "Our DFT code, r²SCAN single point, 2 runs (4 atoms): 7 s (196 k-points, spin-polarised) and 8 s (578 k-points) on 4 vCPUs (Intel Xeon Platinum 8488C).", "Our DFT code, r²SCAN relaxation (4 atoms, 196 k-points, 5 steps): 4 s on 4 vCPUs (Intel Xeon 6975P-C).", "Our DFT code, r²SCAN single point with band energies, 2 runs (4 atoms, 196 k-points): 4 s (bands at 8 k-points) and 5 s (bands at 99 k-points) on 4 vCPUs (Intel Xeon 6975P-C).", "Together these used 2.7 vCPU-minutes."]}}